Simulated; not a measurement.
{"formula": "Rh2P", "space_group": "Fm-3m", "property": "phonon spectrum", "method": {"name": "harmonic phonons by finite displacements in r²SCAN", "program": "The DFT code for the forces and phonopy 4.13 for the interpolation, with our own scripts for the force constants and sums", "known_error": "In our tests on crystals that r²SCAN makes metals without moments, the entropy at 298 K was typically 2% from the measured one and at worst 13% too low (13 crystals), the highest optical frequency at Γ, without any longitudinal shift, typically 4% and at worst 14% (14), and the zone's boundary wasn't tested."}, "notes": ["The force constants are from frozen waves at 6 distinct wavevectors, on a superlattice that is at least 11 Å across.", "The electrons are smeared by 0.15 eV, which weakens any anomaly that comes from the Fermi surface.", "The sums over the modes are given whether or not the crystal survives to each temperature, and leave out anharmonicity, thermal expansion and the electrons' part.", "The k-points can move a metal's low modes far: in our tests a denser mesh raised one by half in one metal, and made a large imaginary one real in another.", "An instability that the Fermi surface causes between the calculated wavevectors could be missed, as could a weak one to a uniform strain.", "The Debye temperature is that of a Debye spectrum with the same mean frequency, and can lie far from the usual one, which rests on the sound waves.", "The dispersion's lines are in the reciprocal axes of the conventional cell, and run from Γ up to the wave that doubles the primitive cell. A point with * is interpolated, which is least sure for the lowest branches, and can make a real mode imaginary."], "values": {"has_imaginary_modes": false, "highest_frequency_cm-1": 420, "optical_frequencies_at_gamma_cm-1": [250, 250, 250, 325, 325, 325], "frequencies_at_zone_boundary_cm-1": {"X": [98, 110, 110, 203, 203, 259, 329, 329, 420], "L": [161, 161, 186, 186, 186, 215, 317, 317, 374]}, "dispersion_cm-1": {"(ζ, 0, 0)": {"ζ = 0": [0, 0, 0, 250, 250, 250, 324, 324, 324], "ζ = 1/4*": [36, 36, 104, 238, 243, 243, 325, 325, 344], "ζ = 1/2": [71, 71, 188, 200, 227, 227, 327, 327, 382], "ζ = 3/4*": [98, 98, 139, 210, 210, 241, 328, 328, 410], "ζ = 1": [98, 110, 110, 203, 203, 259, 329, 329, 420]}, "(ζ, ζ, 0)": {"ζ = 0": [0, 0, 0, 250, 250, 250, 324, 324, 324], "ζ = 1/4*": [49, 90, 121, 227, 237, 241, 325, 325, 353], "ζ = 1/2": [87, 157, 183, 196, 201, 236, 318, 331, 369], "ζ = 3/4*": [96, 140, 141, 193, 214, 255, 321, 341, 381], "ζ = 1": [98, 110, 110, 203, 203, 259, 329, 329, 420]}, "(ζ, ζ, ζ)": {"ζ = 0": [0, 0, 0, 250, 250, 250, 324, 324, 324], "ζ = 1/8*": [50, 50, 73, 242, 245, 245, 325, 325, 338], "ζ = 1/4*": [95, 95, 132, 227, 230, 230, 324, 324, 360], "ζ = 3/8*": [135, 135, 173, 207, 207, 217, 319, 319, 372], "ζ = 1/2": [161, 161, 186, 186, 186, 215, 317, 317, 374]}}, "density_of_states": {"bin_width_cm-1": 25, "percent_of_modes": [0, 0, 1, 5, 8, 7, 8, 9, 15, 10, 2, 0, 11, 12, 7, 3, 1]}, "mean_frequency_cm-1": 229, "mean_frequency_by_element_cm-1": {"Rh": 185, "P": 319}, "debye_temperature_of_the_mean_frequency_K": 440, "widest_gap_cm-1": 58, "branch_groups": [{"branches": 6, "range_cm-1": [0, 259], "kinetic_energy_percent": {"Rh": 92}}, {"branches": 3, "range_cm-1": [317, 420], "kinetic_energy_percent": {"P": 84, "Rh": 16}}], "zero_point_energy_meV_per_atom": 42.7, "vibrational_free_energy_meV_per_atom": {"50 K": 42, "100 K": 40, "200 K": 28, "298 K": 5, "600 K": -105, "1000 K": -310}, "vibrational_entropy_J_per_K_mol_atoms": {"50 K": 1.5, "100 K": 6.7, "200 K": 17.8, "298 K": 26.2, "600 K": 42.6, "1000 K": 55.1}, "isochoric_heat_capacity_J_per_K_mol_atoms": {"50 K": 3.9, "100 K": 11.7, "200 K": 19.6, "298 K": 22.3, "600 K": 24.2, "1000 K": 24.7}, "isochoric_specific_heat_at_298_K_J_per_g_K": 0.282, "mean_on_site_force_constant_N_per_m": {"Rh": 233, "P": 194}, "rms_displacement_along_one_axis_at_298_K_Å": {"Rh": 0.061, "P": 0.064}, "rms_displacement_along_one_axis_at_0_K_Å": {"Rh": 0.032, "P": 0.043}}, "structure": {"cell": {"a": 5.507}, "sites": [["Rh", "8c", 0.25, 0.25, 0.25], ["P", "4a", 0, 0, 0]], "relaxed_in": "r²SCAN", "starting_structure": "a measured one from the Crystallography Open Database"}, "ground_state": {"method": "r²SCAN", "program": "dft", "energy_above_hull_meV_per_atom": 0, "magnetic_order": "none"}, "notes_on_the_results": {"notes": ["The zone's boundary is listed only where a wave doubles the cell. The softest mode there has 100% of its kinetic energy on Rh, and moves the atoms mostly along the wavevector. Rh moves furthest."]}, "run_times": {"this_property": ["r²SCAN single point (3 atoms, 3,456 k-points): 8 s on 4 vCPUs (Intel Xeon).", "r²SCAN single point, 9 runs: from 9 s (3 atoms, 3,456 k-points) to 55 s (12 atoms, 864 k-points) on 16 vCPUs, summing to 6.0 min.", "phonopy, phonon spectrum and thermal properties from given force constants (3 atoms): 2 s on 4 vCPUs (AMD EPYC).", "phonopy, phonon density of states from given force constants (3 atoms): 1 s on 4 vCPUs (AMD EPYC).", "phonopy, phonon dispersion from given force constants (3 atoms): 2 s on 4 vCPUs (AMD EPYC).", "Together these used 96 vCPU-minutes."]}}